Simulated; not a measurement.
{"material": "amorphous B₀.₈Ca₀.₂O₁.₄ on 4H-SiC", "family": "amorphous insulators on GaN and silicon carbide", "design": {"channel": "4H-SiC", "host": "B", "guest": "Ca", "share": 0.2, "nitrogen": 0}, "what": "one cell of amorphous B₀.₈Ca₀.₂O₁.₄", "formula": "Ca11B44O77", "method": "Quenched from the melt with the learned potential PET-MAD, which also gave the vibrations, and relaxed with its cell in r²SCAN (our DFT code). The gap with vibrations is from one snapshot, so its difference from the gap at rest is noisy. A gap is at Γ. It passes over one filled level for every 20 anions, and up to as many empty ones that are spread over fewer than ten atoms. The optical permittivity is from r²SCAN in VASP.", "check_against_measurements": {"summary": "Barriers for holes were compared with 18 photoemission values from three groups, mostly of simple oxides on GaN. A change of insulator within one group's values was 0.63 eV off, against 1.03 eV for predicting no change, but among the metal oxides alone it was hardly better than predicting no change. Barriers for electrons failed the same check (1.6 eV off, no better than no change), and oxynitrides, the interface's own dipole and the other properties are unchecked.", "properties": {"barrier for holes": {"bar": "missed, with an error in a change of 0.63 eV, where 0.5 was allowed and predicting no change gives 1.03", "least_change_taken_as_resolved": "0.65 eV"}}, "failed": {"barrier for electrons": "an error in a change of 1.63 eV, against a bar of 0.50 and 1.60 for predicting no change"}}, "known_limit": "Against 12 measured cases on GaN and SiC, ten of this method's conduction edges were within about 0.8 eV, as often high as low. MgO's was about 3 eV too low, and that of an oxide of Al and Ti 1.5 eV too high. So a change in the barrier for electrons between insulators was no better than predicting none.", "caveats": ["By our own rule, a cell is partly crystallised if its cations' strongest Bragg peak is over half a perfect crystal's. Glassy ones have 0.15 to 0.4 of it, and some lie between.", "The hybrid's gaps of these glasses can miss those of real films by about 2 eV either way. Silica's is 9.9 eV against a measured 8.9 (Afanas'ev and Stesmans, 2000), and MgO's barriers on GaN are 2.3 eV for holes and 0.1 for electrons, against a measured 1.2 and 2.8 (Supardan and colleagues, 2019)."], "quench_ps": 14.1, "partly_crystallised": false, "density_g_cm3": 1.783, "optical_permittivity_zz": 2.057, "gap_ev": {"r2scan": 5.128, "hse06": 6.146, "dielectric_dependent_pbe0": 9.169, "dielectric_dependent_pbe0_with_vibrations": 9.022}, "cations": {"B": {"anions_around": 2.977, "median_bond_angstrom": 1.373}, "Ca": {"anions_around": 5.909, "median_bond_angstrom": 2.374}}, "largest_force_left_ev_angstrom": 0.103, "structure_from_learned_potential": {"lattice_angstrom": [[12.893, 0.0, 0.0], [0.0, 12.893, 0.0], [0.0, 0.0, 12.893]], "sites_fractional": [["B", 0.193, 0.1156, 0.035], ["B", 0.3353, 0.8348, 0.8787], ["O", 0.2485, 0.8346, 0.9445], ["O", 0.846, 0.8465, 0.6124], ["O", 0.5511, 0.4482, 0.9988], ["O", 0.4997, 0.774, 0.1214], ["Ca", 0.0304, 0.8367, 0.6099], ["B", 0.9549, 0.3206, 0.247], ["B", 0.1246, 0.3202, 0.3387], ["O", 0.5714, 0.617, 0.0556], ["O", 0.7009, 0.8312, 0.723], ["B", 0.1803, 0.9996, 0.4579], ["O", 0.1299, 0.0942, 0.7314], ["Ca", 0.4265, 0.4715, 0.4778], ["O", 0.1717, 0.2412, 0.2854], ["O", 0.284, 0.2926, 0.5614], ["B", 0.7572, 0.004, 0.9276], ["O", 0.1711, 0.1927, 0.1075], ["B", 0.8858, 0.4864, 0.1742], ["O", 0.3752, 0.1067, 0.2889], ["O", 0.8843, 0.3808, 0.1978], ["O", 0.1898, 0.7028, 0.6047], ["O", 0.8333, 0.5259, 0.0946], ["B", 0.5132, 0.55, 0.9981], ["O", 0.0894, 0.852, 0.1909], ["O", 0.8018, 0.1409, 0.1574], ["O", 0.0753, 0.838, 0.7843], ["Ca", 0.8356, 0.1768, 0.5771], ["B", 0.8354, 0.0145, 0.3912], ["O", 0.1881, 0.7413, 0.0887], ["O", 0.9544, 0.7013, 0.832], ["Ca", 0.683, 0.9467, 0.5688], ["B", 0.1991, 0.7326, 0.9762], ["O", 0.7731, 0.9096, 0.8772], ["O", 0.8151, 0.689, 0.7133], ["B", 0.5705, 0.8689, 0.9459], ["Ca", 0.7395, 0.461, 0.9703], ["B", 0.2079, 0.3181, 0.8791], ["B", 0.9067, 0.1536, 0.1593], ["Ca", 0.4441, 0.1047, 0.1164], ["O", 0.7725, 0.053, 0.4558], ["O", 0.109, 0.0836, 0.9718], ["B", 0.6345, 0.3403, 0.5489], ["B", 0.4898, 0.3682, 0.0365], ["O", 0.217, 0.4259, 0.0653], ["B", 0.7645, 0.1097, 0.7714], ["B", 0.1904, 0.6167, 0.5384], ["B", 0.8611, 0.6525, 0.8022], ["O", 0.2056, 0.0679, 0.239], ["B", 0.2996, 0.6786, 0.6148], ["O", 0.1205, 0.9181, 0.4782], ["Ca", 0.2405, 0.9145, 0.1212], ["O", 0.9729, 0.1046, 0.0917], ["O", 0.0388, 0.4678, 0.0448], ["B", 0.4432, 0.1586, 0.3669], ["O", 0.3492, 0.9101, 0.8111], ["O", 0.9517, 0.2146, 0.233], ["O", 0.4327, 0.5748, 0.9371], ["O", 0.6116, 0.775, 0.9753], ["O", 0.0977, 0.7205, 0.9304], ["O", 0.7258, 0.3073, 0.5404], ["B", 0.0051, 0.1077, 0.9922], ["O", 0.8265, 0.5763, 0.8636], ["B", 0.1882, 0.3003, 0.5133], ["B", 0.0459, 0.7591, 0.8438], ["Ca", 0.4707, 0.8654, 0.6908], ["B", 0.6929, 0.8801, 0.8143], ["B", 0.0031, 0.6292, 0.2351], ["O", 0.9386, 0.5489, 0.2452], ["O", 0.2039, 0.2472, 0.8022], ["Ca", 0.0214, 0.8575, 0.3491], ["B", 0.5494, 0.7038, 0.5169], ["O", 0.8468, 0.1824, 0.7649], ["O", 0.7301, 0.0881, 0.8714], ["O", 0.7648, 0.0082, 0.0331], ["O", 0.02, 0.2326, 0.7836], ["O", 0.124, 0.3712, 0.9145], ["O", 0.9994, 0.7295, 0.4763], ["B", 0.4724, 0.0767, 0.5355], ["O", 0.5154, 0.221, 0.2907], ["O", 0.1208, 0.586, 0.4688], ["O", 0.1664, 0.0994, 0.4905], ["Ca", 0.1851, 0.975, 0.831], ["B", 0.5061, 0.3196, 0.3073], ["B", 0.3661, 0.6585, 0.9265], ["Ca", 0.9614, 0.6019, 0.9895], ["O", 0.4093, 0.9318, 0.1616], ["O", 0.5259, 0.2689, 0.0439], ["O", 0.5187, 0.6178, 0.4839], ["O", 0.1793, 0.357, 0.4226], ["B", 0.1228, 0.4235, 0.0102], ["O", 0.283, 0.0668, 0.0277], ["O", 0.3028, 0.3318, 0.9294], ["B", 0.4728, 0.8772, 0.104], ["O", 0.5914, 0.9027, 0.8473], ["B", 0.9383, 0.1808, 0.8204], ["O", 0.2701, 0.9904, 0.3934], ["O", 0.377, 0.7265, 0.6533], ["B", 0.2858, 0.0557, 0.3136], ["O", 0.4985, 0.4143, 0.3213], ["O", 0.3839, 0.2371, 0.4205], ["O", 0.2922, 0.5811, 0.5539], ["O", 0.5125, 0.926, 0.0135], ["B", 0.7374, 0.0956, 0.0876], ["O", 0.5428, 0.3728, 0.5569], ["B", 0.0522, 0.6585, 0.4263], ["O", 0.73, 0.0706, 0.6839], ["B", 0.5615, 0.7229, 0.0528], ["B", 0.0788, 0.1488, 0.5327], ["O", 0.0309, 0.3596, 0.3111], ["O", 0.4052, 0.7515, 0.8896], ["B", 0.098, 0.7613, 0.1425], ["O", 0.3995, 0.1455, 0.5793], ["O", 0.5148, 0.0004, 0.5917], ["O", 0.0187, 0.6846, 0.1439], ["O", 0.985, 0.1099, 0.5398], ["O", 0.1011, 0.2544, 0.5526], ["O", 0.4987, 0.0909, 0.4317], ["O", 0.2663, 0.6467, 0.9502], ["O", 0.7075, 0.2957, 0.0001], ["O", 0.9384, 0.1251, 0.9129], ["B", 0.1192, 0.189, 0.7681], ["B", 0.3565, 0.2228, 0.5222], ["O", 0.3949, 0.3909, 0.0753], ["B", 0.1793, 0.1697, 0.2104], ["B", 0.6328, 0.2393, 0.036], ["O", 0.0576, 0.6668, 0.3179], ["O", 0.8918, 0.9698, 0.3263], ["B", 0.3023, 0.3844, 0.0223], ["O", 0.6387, 0.1366, 0.0753], ["B", 0.7966, 0.7884, 0.6795], ["O", 0.5821, 0.7907, 0.5488]]}, "structure_after_r2scan": {"lattice_angstrom": [[12.715, -0.368, 0.213], [-0.368, 12.613, 0.903], [0.213, 0.903, 12.557]], "sites_fractional": [["B", 0.1969, 0.1032, 0.0149], ["B", 0.3287, 0.811, 0.8812], ["O", 0.2413, 0.8247, 0.9467], ["O", 0.8201, 0.865, 0.5952], ["O", 0.5246, 0.4313, 0.0441], ["O", 0.4854, 0.7422, 0.1255], ["Ca", 0.0021, 0.8937, 0.6256], ["B", 0.9459, 0.2923, 0.2326], ["B", 0.1232, 0.2897, 0.3146], ["O", 0.5689, 0.6067, 0.0466], ["O", 0.6716, 0.8527, 0.7165], ["B", 0.1711, 0.0034, 0.4826], ["O", 0.1551, 0.1516, 0.7068], ["Ca", 0.4796, 0.5193, 0.4522], ["O", 0.1658, 0.2056, 0.2742], ["O", 0.2755, 0.2754, 0.5461], ["B", 0.7626, 0.0261, 0.8933], ["O", 0.1703, 0.1644, 0.0947], ["B", 0.8558, 0.4581, 0.2169], ["O", 0.4074, 0.0961, 0.2976], ["O", 0.8582, 0.3476, 0.2206], ["O", 0.2384, 0.6816, 0.6089], ["O", 0.817, 0.5178, 0.1327], ["B", 0.4879, 0.5317, 0.0404], ["O", 0.0937, 0.8064, 0.2505], ["O", 0.801, 0.1317, 0.1257], ["O", 0.1003, 0.8683, 0.7777], ["Ca", 0.8989, 0.2026, 0.5374], ["B", 0.8464, 0.0335, 0.3548], ["O", 0.1289, 0.7479, 0.0896], ["O", 0.9495, 0.755, 0.7883], ["Ca", 0.6854, 0.9979, 0.5443], ["B", 0.1699, 0.7295, 0.9839], ["O", 0.7754, 0.9388, 0.8384], ["O", 0.7814, 0.7098, 0.7376], ["B", 0.5695, 0.8824, 0.9535], ["Ca", 0.7217, 0.4828, 0.9964], ["B", 0.2092, 0.3374, 0.8864], ["B", 0.9085, 0.1425, 0.1211], ["Ca", 0.4362, 0.0703, 0.1109], ["O", 0.8169, 0.0947, 0.4194], ["O", 0.1207, 0.0945, 0.9382], ["B", 0.692, 0.3727, 0.5095], ["B", 0.4648, 0.3362, 0.0678], ["O", 0.1925, 0.3893, 0.0924], ["B", 0.7838, 0.1537, 0.7324], ["B", 0.2136, 0.6125, 0.5357], ["B", 0.8587, 0.6863, 0.8119], ["O", 0.2422, 0.0504, 0.2359], ["B", 0.3423, 0.6492, 0.5937], ["O", 0.0852, 0.9608, 0.4448], ["Ca", 0.2234, 0.8949, 0.1326], ["O", 0.9698, 0.0945, 0.0528], ["O", 0.0165, 0.4352, 0.0591], ["B", 0.4638, 0.1642, 0.3698], ["O", 0.3591, 0.8789, 0.795], ["O", 0.9586, 0.1997, 0.1898], ["O", 0.3866, 0.5495, 0.0228], ["O", 0.6134, 0.7857, 0.9813], ["O", 0.0793, 0.7158, 0.9179], ["O", 0.7782, 0.331, 0.502], ["B", 0.0164, 0.119, 0.9531], ["O", 0.8433, 0.6096, 0.897], ["B", 0.1863, 0.2741, 0.4864], ["B", 0.0473, 0.7814, 0.8289], ["Ca", 0.486, 0.8342, 0.6801], ["B", 0.6816, 0.9079, 0.8007], ["B", 0.9573, 0.5922, 0.3054], ["O", 0.8952, 0.5029, 0.3044], ["O", 0.2206, 0.2915, 0.7956], ["Ca", 0.9836, 0.8449, 0.3762], ["B", 0.5732, 0.7594, 0.4596], ["O", 0.8669, 0.235, 0.7196], ["O", 0.7481, 0.1233, 0.8391], ["O", 0.7589, 0.0088, 0.0028], ["O", 0.0439, 0.2885, 0.7347], ["O", 0.1148, 0.3619, 0.9267], ["O", 0.0232, 0.7397, 0.5292], ["B", 0.4813, 0.0832, 0.557], ["O", 0.5368, 0.2443, 0.2949], ["O", 0.124, 0.591, 0.4879], ["O", 0.1722, 0.0314, 0.5859], ["Ca", 0.2271, 0.9948, 0.7744], ["B", 0.5153, 0.3414, 0.3031], ["B", 0.3316, 0.6353, 0.9786], ["Ca", 0.9641, 0.5939, 0.0302], ["O", 0.3903, 0.8879, 0.1775], ["O", 0.5083, 0.2443, 0.0515], ["O", 0.5573, 0.6817, 0.4091], ["O", 0.1824, 0.3352, 0.3878], ["B", 0.1039, 0.3979, 0.0276], ["O", 0.2842, 0.0506, 0.0137], ["O", 0.2987, 0.3499, 0.9437], ["B", 0.4572, 0.8474, 0.1151], ["O", 0.5899, 0.934, 0.8529], ["B", 0.9573, 0.2258, 0.775], ["O", 0.2714, 0.0227, 0.4275], ["O", 0.4337, 0.6773, 0.6253], ["B", 0.3065, 0.0552, 0.3262], ["O", 0.5013, 0.438, 0.3019], ["O", 0.3887, 0.2306, 0.4119], ["O", 0.3145, 0.5729, 0.5186], ["O", 0.5017, 0.9188, 0.0249], ["B", 0.7334, 0.0888, 0.0604], ["O", 0.6042, 0.4143, 0.5159], ["B", 0.0385, 0.6574, 0.479], ["O", 0.7526, 0.1135, 0.6475], ["B", 0.5558, 0.7126, 0.0531], ["B", 0.0968, 0.1146, 0.6135], ["O", 0.0246, 0.3224, 0.2973], ["O", 0.3861, 0.72, 0.9148], ["B", 0.076, 0.7316, 0.1876], ["O", 0.4025, 0.1455, 0.5914], ["O", 0.5211, 0.006, 0.623], ["O", 0.0044, 0.6424, 0.2075], ["O", 0.9938, 0.075, 0.6343], ["O", 0.1002, 0.2078, 0.5227], ["O", 0.521, 0.1039, 0.4505], ["O", 0.2273, 0.6324, 0.9971], ["O", 0.6893, 0.3101, 0.9983], ["O", 0.9579, 0.157, 0.87], ["B", 0.1406, 0.2443, 0.7446], ["B", 0.3566, 0.2164, 0.5175], ["O", 0.3664, 0.3324, 0.1146], ["B", 0.1898, 0.1432, 0.2009], ["B", 0.6194, 0.2341, 0.0321], ["O", 0.9703, 0.6391, 0.3956], ["O", 0.8722, 0.9646, 0.2982], ["B", 0.2836, 0.3611, 0.0508], ["O", 0.6323, 0.1229, 0.057], ["B", 0.7675, 0.8067, 0.6765], ["O", 0.5916, 0.8392, 0.5075]]}, "run_times": ["r²SCAN and HSE06 on the channel's crystal in our DFT code (8 atoms): 8 s on 16 vCPUs (Intel Xeon).", "melt, quench and vibrations of the glass with PET-MAD, 6 runs (132 atoms): 2,603 to 2,771 s each on 4 vCPUs (AMD EPYC).", "r²SCAN relaxation of the glass in our DFT code, 6 runs (132 atoms): 469 to 1,040 s each on 16 vCPUs (Intel Xeon).", "levels of the glass in our DFT code, once with HSE06 and twice with dielectric-dependent PBE0, 6 runs (132 atoms): 248 to 482 s each on 16 vCPUs (AMD EPYC, Intel Xeon).", "melt and quench of the insulator on the channel with PET-MAD, 10 runs (300 atoms): 703 to 1,943 s each on 16 vCPUs (AMD EPYC, Intel Xeon).", "r²SCAN relaxation of the stack in our DFT code, 10 runs (396 atoms): 259 to 639 s each on 16 vCPUs (AMD EPYC, Intel Xeon)."]}